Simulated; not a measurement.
{"formula": "Hf3GeO8", "space_group": "P-43m", "property": "refractive index and optical absorption", "method": {"name": "r²SCAN by independent particles, moved to HSE06's gap, without excitons, local fields, phonons or spin–orbit coupling", "program": "dft", "known_error": "In our tests on 54 crystals with direct gaps over 1.2 eV, it missed the refractive index measured below the gap by 3% on average, while Abbe numbers were about a quarter too high, and absorption near the edge was often only half the measured."}, "notes": ["The onsets share the error of HSE06's gap. In our tests on 19 crystals other than halides to which it gave over 6 eV, HSE06 missed the measured gap, mostly an edge of absorption, by 0.65 eV on average, and was usually too narrow.", "The remaining notes are on the crystal's structure and ground state.", "The gap in r²SCAN is typically 20 to 30% too narrow, by our tests."], "values": {"refractive_index_at_long_wavelengths": 2.06, "electronic_permittivity": 4.24, "refractive_index_at_589_nm": 2.09, "abbe_number": 52, "onset_of_direct_absorption_at_1_per_μm_eV": 6.16, "onset_above_band_gap_eV": 0.06, "onset_of_direct_absorption_at_10_per_μm_eV": 7.18, "direct_absorption_at_589_nm_per_μm": 0, "efficiency_of_an_ideal_solar_cell_0.5_μm_thick_by_direct_absorption_percent": 0.0}, "structure": {"cell": {"a": 5.036}, "sites": [["Hf", "3c", 0, 0.5, 0.5], ["Ge", "1a", 0, 0, 0], ["O", "4e", 0.2043, 0.2043, 0.2043], ["O", "4e", 0.6997, 0.6997, 0.6997]], "relaxed_in": "r²SCAN", "starting_structure": "a calculated one from the Alexandria database"}, "ground_state": {"method": "r²SCAN", "program": "dft", "energy_above_hull_meV_per_atom": 13, "magnetic_order": "none"}, "notes_on_the_results": {"notes": ["Every transition is moved up by 1.21 eV, which makes the least direct gap 6.14 eV, as in HSE06. The band gap in HSE06 is 6.10 eV, and without phonons nothing is absorbed between the two.", "The transition across r²SCAN's least direct gap, at Γ, is weak: its Kane energy 2|p|²/m is 0.38 eV, as a mean over polarisations. Several states lie at each end, and the Kane energy is summed over those at one end. The first transition at that point whose mean Kane energy is 1 eV or more lies 0.79 eV higher.", "Up to 13 eV, the mean ε₂, smoothed, has 6 peaks, of which the lowest in energy and the most prominent are 0.58 at 6.7 eV, 6.8 at 8.0 eV, 6.9 at 9.2 eV and 7.2 at 10.7 eV."]}, "run_times": {"this_property": ["HSE06 single point with band energies (12 atoms, 54 k-points, bands at 1 k-point): 15 s on 16 vCPUs (AMD EPYC).", "r²SCAN single point with independent-particle optics, 2 runs (12 atoms, 128 k-points): 11 s (1 k-point for the optics, 36 empty bands) and 66 s (46 empty bands) on 4 vCPUs (AMD EPYC).", "Together these used 9.1 vCPU-minutes."]}}